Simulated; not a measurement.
{"formula": "Zn4SeS3", "space_group": "R3m", "property": "Seebeck coefficient against doping and temperature", "of": {"carriers": "electrons"}, "method": {"name": "Boltzmann equation at a constant relaxation time, on r²SCAN's bands with spin–orbit coupling", "program": "The DFT code and BoltzTraP2 26.3.1", "known_error": "In our only tests with gaps over 1 eV in r²SCAN, on three oxides and TiCoSb, whose gaps reach 2.2 eV, it fell short of all 14 measured coefficients, typically by a third. Our checks add no k-points between the lines that a note describes, so a value can occasionally be off by several times what they show, above all where many bands cross near an edge, as in a supercell."}, "notes": ["Each mass is that of one parabolic band with as many electrons and the same conductivity or Seebeck coefficient.", "The values without an axis are for grains of all orientations side by side.", "While one sign of carrier conducts, the coefficient depends on how the relaxation time changes with energy, and not on its length. The second set of values has scattering in proportion to the density of states, which in doped crystals missed measurements by more, nearly always falling short, and sometimes had the wrong sign.", "The highest power factor is sought among the dopings of 10¹⁷ to 10²¹ per cm³ that give the coefficient the carriers' own sign, and leave the Fermi level within 0.5 eV of the gap.", "Doping only moves the Fermi level in the static crystal's bands, which is crude at 10²¹ per cm³. Phonon drag and polarons are left out, and whether the crystal can be so doped or so heated isn't calculated.", "The remaining notes are on the crystal's structure and ground state.", "The gap in r²SCAN is typically 20 to 30% too narrow, by our tests."], "caution": "Some of these results are doubtful; see the notes after them.", "structure": {"cell": {"a": 3.859, "c": 37.837}, "sites": [["Zn", "3a", 0, 0, 0], ["Zn", "3a", 0, 0, 0.2445], ["Zn", "3a", 0, 0, 0.4963], ["Zn", "3a", 0, 0, 0.748], ["Se", "3a", 0, 0, 0.3092], ["S", "3a", 0, 0, 0.0615], ["S", "3a", 0, 0, 0.558], ["S", "3a", 0, 0, 0.8097]], "relaxed_in": "r²SCAN", "starting_structure": "a calculated one from the Alexandria database"}, "values": {"net_doping_per_cm3": [1e+18, 1e+19, 1e+20, 1e+21], "seebeck_coefficient_microvolt_per_K": {"300 K": [-276, -109, -29, null], "600 K": [-367, -181, -57, null], "900 K": [-422, -231, -84, null]}, "seebeck_coefficient_with_scattering_by_density_of_states_microvolt_per_K": {"300 K": [-230, -73, -11, null], "600 K": [-314, -133, -23, null], "900 K": [-365, -176, -38, null]}, "seebeck_coefficient_by_axis_microvolt_per_K": {"a": {"300 K": [-276, -109, -29, null], "600 K": [-367, -181, -57, null], "900 K": [-422, -231, -84, null]}, "c": {"300 K": [-276, -109, -28, null], "600 K": [-367, -181, -57, null], "900 K": [-422, -231, -83, null]}}, "conductivity_over_relaxation_time_1e18_per_ohm_m_s": {"300 K": [0.15, 1.4, 11, null], "600 K": [0.14, 1.4, 11, null], "900 K": [0.13, 1.3, 11, null]}, "conductivity_over_relaxation_time_by_axis_1e18_per_ohm_m_s": {"a": {"300 K": [0.15, 1.4, 11, null], "600 K": [0.14, 1.4, 11, null], "900 K": [0.13, 1.3, 11, null]}, "c": {"300 K": [0.15, 1.4, 11, null], "600 K": [0.14, 1.3, 11, null], "900 K": [0.13, 1.3, 11, null]}}, "fermi_level_above_the_conduction_band_bottom_eV": {"300 K": [-0.01, 0.08, 0.37, null], "600 K": [-0.09, 0.06, 0.36, null], "900 K": [-0.19, 0.01, 0.34, null]}, "conductivity_mass_in_electron_masses": {"300 K": [0.19, 0.2, 0.25, null], "600 K": [0.2, 0.21, 0.26, null], "900 K": [0.22, 0.22, 0.26, null]}, "seebeck_mass_in_electron_masses": {"300 K": [0.18, 0.18, 0.21, null], "600 K": [0.19, 0.19, 0.21, null], "900 K": [0.19, 0.19, 0.21, null]}, "highest_power_factor_over_relaxation_time_1e10_W_per_m_K2_s": {"300 K": 1.7, "600 K": 4.7, "900 K": 8.4}, "doping_at_that_power_factor_per_cm3": {"300 K": 7e+18, "600 K": 2e+19, "900 K": 4e+19}, "seebeck_coefficient_at_that_power_factor_microvolt_per_K": {"300 K": -132, "600 K": -136, "900 K": -138}, "gap_of_these_bands_eV": 2.03}, "ground_state": {"method": "r²SCAN", "program": "dft", "energy_above_hull_meV_per_atom": 10, "magnetic_order": "none"}, "notes_on_the_results": {"notes": ["The bands have a gap of 2.03 eV, against a gap of 2.14 eV without spin–orbit coupling.", "The sums count the calculated bands' states within 1.2 eV of the band edges, with BoltzTraP2's limit on the Fermi function's argument (fd._FD_XMAX) set to 60. For the second set, our script finds the mean squared velocity at each energy in bins of 0.005 meV, on up to eight randomly shifted k-meshes.", "BoltzTraP2 interpolated the bands from 429 k-points that symmetry leaves distinct, and misses further points near the edges by about 1 meV. The crystal's lattice planes lie up to 12.6 Å apart, so each k-point near a band edge was put on a line of 16 across the zone, at right angles to those planes. As a check, the sums were repeated with lines of half as many, and with a Fourier series that is smoother from one line to the next, each time with other random shifts. That changes the given tables of Seebeck coefficients and conductivities by 2% or less, with a coefficient's size taken as at least 86 μV/K and at most 500.", "A null Seebeck coefficient at one doping is where the Fermi level would lie over 0.5 eV beyond the gap, which wasn't calculated."]}, "run_times": {"this_property": ["r²SCAN+SOC single point with band energies, 3 runs (8 atoms, 100 k-points): from 9 s (bands at 27 k-points) to 15 s (bands at 47 k-points) on 16 vCPUs (AMD EPYC), summing to 34 s.", "r²SCAN+SOC single point with band energies, 3 runs (8 atoms, 100 k-points): from 19 s (bands at 3 k-points) to 3.9 min (bands at 176 k-points) on 4 vCPUs, summing to 8.0 min.", "BoltzTraP2, band interpolation and Boltzmann transport, 3 runs (8 atoms, 20 bands): from 43 s (429 irreducible k-points) to 56 s (229 irreducible k-points) on 4 vCPUs (AMD EPYC), summing to 2.5 min.", "Together these used 51 vCPU-minutes."]}}